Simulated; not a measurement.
{"formula": "KAlP4O12", "space_group": "C2/m", "property": "elastic stiffness", "method": {"name": "r²SCAN, from the stresses under strains of about 1% with the atoms relaxed, at 0 K", "program": "dft", "known_error": "In our tests of r²SCAN on semiconductors and insulators without moments, the bulk modulus was typically 6% from the measured one (167 crystals), and the shear modulus 4%, mostly too high (57)."}, "notes": ["The constants are the independent ones, in Voigt's notation, with x along a and y in the plane of a and b.", "The first three moduli are a polycrystal's, as Hill's means of Reuss's and Voigt's bounds, and they give the sound speeds and the Debye temperature. The hydrostatic bulk modulus is a single crystal's, in the limit of zero pressure. The minimum conductivity is Cahill's estimate of what vibrations alone would carry in the same solid fully disordered, at high temperature, and isn't the crystal's.", "An elastically stable crystal can still have unstable vibrations.", "The remaining notes are on the crystal's structure and ground state.", "The gap in r²SCAN is typically 20 to 30% too narrow, by our tests."], "caution": "Some of these results are doubtful; see the notes after them.", "values": {"bulk_modulus_GPa": 51.2, "shear_modulus_GPa": 28.1, "young_modulus_GPa": 71.3, "poisson_ratio": 0.27, "elastically_stable": true, "elastic_constants_GPa": {"C11": 132, "C12": 8.8, "C13": 30.0, "C22": 118, "C23": 22.2, "C33": 95.2, "C44": 24.2, "C55": 38.0, "C66": 10.1, "C15": 17.8, "C25": 7.8, "C35": -4.7, "C46": -2.0}, "density_g_per_cm3": 2.49, "hydrostatic_bulk_modulus_GPa": 50.5, "bulk_modulus_bounds_GPa": [50.5, 51.9], "shear_modulus_bounds_GPa": [22.8, 33.4], "universal_anisotropy_index": 2.4, "bulk_over_shear_modulus": 1.82, "young_moduli_along_x_y_z_GPa": [112, 111, 82.1], "linear_compressibilities_along_x_y_z_per_TPa": [6.04, 6.94, 6.81], "longitudinal_sound_speed_km_per_s": 5.97, "transverse_sound_speed_km_per_s": 3.36, "mean_sound_speed_km_per_s": 3.74, "debye_temperature_K": 460, "minimum_lattice_thermal_conductivity_W_per_m_K": 1.2}, "structure": {"cell": {"a": 16.679, "b": 12.236, "c": 5.076, "beta": 100.49}, "sites": [["K", "4i", 0.0914, 0, 0.749], ["Al", "4e", 0.25, 0.25, 0], ["P", "8j", 0.0779, 0.2237, 0.1644], ["P", "8j", 0.1907, 0.3787, 0.4703], ["O", "4g", 0, 0.2862, 0], ["O", "4i", 0.3393, 0, 0.6005], ["O", "8j", 0.0546, 0.1224, 0.2854], ["O", "8j", 0.1073, 0.3155, 0.3885], ["O", "8j", 0.1405, 0.2168, 0.9858], ["O", "8j", 0.2198, 0.37, 0.7644], ["O", "8j", 0.2498, 0.3459, 0.2949]], "relaxed_in": "r²SCAN", "starting_structure": "a measured one from the Crystallography Open Database"}, "ground_state": {"method": "r²SCAN", "program": "dft", "energy_above_hull_meV_per_atom": 0, "magnetic_order": "none"}, "notes_on_the_results": {"notes": ["The crystal is so anisotropic that its polycrystal's shear modulus, and what follows from that, is only a rough guide."]}, "run_times": {"this_property": ["r²SCAN relaxation in a fixed cell for the elastic constants, 9 runs (36 atoms, 40 k-points): from 19 s (2 steps) to 60 s (8 steps) on 16 vCPUs (AMD EPYC), summing to 5.9 min."]}}